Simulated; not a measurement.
{"formula": "VCuAu", "space_group": "P4/nmm", "property": "orbital make-up of the electronic states", "method": {"name": "r²SCAN, with Löwdin's projections of the states", "program": "our DFT code", "known_error": "In our tests on 61 crystals, our DFT code and VASP agreed within 0.05 eV on a centre and 1 point on a share nine times in ten, but another choice of orbitals often changes a share by 10 to 60% of itself, and typically moves a centre by 0.1 eV, or by 0.3 for an early metal's d and 0.7 for a metal's p."}, "notes": ["Our DFT code projects the states on free atoms' orbitals, made orthogonal by Löwdin's method, and our own script averages over energy, so counts and shares are approximate.", "A shell's centre is the mean energy of the middle 80% of its filled states, over all its element's atoms, and its marks are the means around their 10% and 90% points. Its count includes its share of the bonds, so a formally empty shell has one too.", "Energies are from the Fermi level, and states are counted down to −12 eV, or −17 for V 3d. A shell may have gaps between its marks, so its centre is a mean and needn't be a level. Weight in a distant band can pull a mark far out, and the centre too.", "Densities of states are of both spins, and are converged to about 5%, except beside narrow peaks and in dips. Those at the Fermi level are averaged over about 0.1 eV, so beside a steep edge they take in its tail.", "The rest of the states lies in shells that aren't named, such as most elements' outer s, or in no orbital, as between the atoms. Most metals' empty p shells aren't projected on, so their neighbours' counts and shares take in part of that weight.", "These states are calculated without spin–orbit coupling, which would split Au 5d."], "caution": "The crystal's structure or ground state is in some doubt; see the notes after the results.", "structure": {"origin_choice": 2, "cell": {"a": 2.708, "c": 11.702}, "sites": [["V", "2c", 0.25, 0.25, 0.0857], ["Cu", "2c", 0.25, 0.25, 0.4317], ["Au", "2c", 0.25, 0.25, 0.7366]], "relaxed_in": "r²SCAN", "starting_structure": "a calculated one from the Alexandria database"}, "values": {"filled_shells": {"V 3d": {"electrons_per_atom": 3.9, "centre_eV": -1.57, "lower_mark_eV": -3.9, "upper_mark_eV": -0.4}, "Cu 3d": {"electrons_per_atom": 9.8, "centre_eV": -2.77, "lower_mark_eV": -4.3, "upper_mark_eV": -1.8}, "Au 5d": {"electrons_per_atom": 9.6, "centre_eV": -5.36, "lower_mark_eV": -7.1, "upper_mark_eV": -3.0}}, "states_at_the_fermi_level_per_eV_per_atom": 0.52, "mean_states_per_eV_per_atom_in_ranges_from_the_fermi_level": {"−1.5 to 0 eV": 0.69, "−0.3 to 0 eV": 0.5, "0 to 0.3 eV": 0.53, "0 to 1.5 eV": 0.73}, "shares_at_the_fermi_level_percent": {"V 3d": 61, "Au 5d": 7, "Cu 3d": 6, "the rest": 26}, "states_at_the_fermi_level_per_eV_per_atom_of_its_element": {"V 3d": 0.96, "Cu 3d": 0.091, "Au 5d": 0.12}}, "ground_state": {"method": "r²SCAN", "program": "our DFT code", "energy_above_hull_meV_per_atom": 80, "magnetic_order": "antiferromagnetic"}, "notes_on_the_results": {"notes": ["Within 1.5 eV of the Fermi level the density of states, per eV and atom and averaged over about 0.1 eV, is highest (1.11) at −1.45 eV. Within 1.5 eV of the Fermi level it is lowest (0.50) at −0.10 eV.", "The remaining notes are on the crystal's structure and ground state.", "Only some starts reach its moments, and DFT often gives such a metal moments that the real one lacks, so this one's may not be real.", "In its magnetic order, a distortion strains the crystal by up to 0.5%, which is averaged out in the structure that is given."]}, "run_times": {"this_property": ["Our DFT code, r²SCAN single point with density of states, 2 runs (12 atoms, 243 k-points, 1,734-point k-mesh for the density of states, spin-polarised): 65 to 67 s each on 16 vCPUs (Intel Xeon)."]}}